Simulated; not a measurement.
{"title": "A matched pair for the selective deposition of Ru: Ru(EtCp)(dmpd), with no inhibitor, on TiN(100) and on SiO₂", "precursor": "Ru(EtCp)(dmpd) [(2,4-dimethylpentadienyl)(ethylcyclopentadienyl)ruthenium]", "co-reactant": "H₂ [hydrogen]", "series": ["Selective deposition: Ru(EtCp)(dmpd) [(2,4-dimethylpentadienyl)(ethylcyclopentadienyl)ruthenium], with no inhibitor, on two surfaces. The first is each member in turn, and the second is amorphous SiO₂ with 4.1 OH per nm²", "Selective deposition: each precursor, with no inhibitor, on two surfaces. The first is bare TiN(100), and the second is amorphous SiO₂ with 4.1 OH per nm²"], "method": "Plane-wave PAW DFT, on periodic slabs. Learned potentials quenched any glass and proposed the poses and paths, and r²SCAN+rVV10 refined the lowest, so it gives the structures, bond lengths and charges. The other functionals' energies are single points on those structures, with hybrids only where the slab has a gap. A lower pose or path may exist, and only a few sorts of first reaction were searched.", "known_errors": "Such calculations failed our test of whether they predict a measured selectivity. A kinetic rule, which we fixed beforehand, turned their energies into a call of growth on one surface, on the other, or with no selectivity. It was right for 22 of 50 published cases (44%), where always saying “no selectivity” is right for 25. Of the 25 selective cases it got 6 and had 3 backwards, and it called 9 of the other 25 selective. Where all the functionals agreed it was right for 19 of 38. On 24 further cases it got 11, as does that same guess. This tests the slabs, the energies and that rule together, and says nothing of any one energy's accuracy. The simpler comparisons of rates that are given here weren't tested themselves, and neither they nor the methods' agreement should be read as a forecast of whether or where a film grows. Each surface is one small, ideal patch, which is taken to stay as it is. A rate is that of the most reactive site that was found, however scarce, so a face with few such sites can seem as reactive as one with many. Steps, grain boundaries, dirt, later reactions, the precursor's decomposition in the gas and the growth of nuclei are left out, so a ratio of first steps' rates isn't a film's selectivity. This method's transition states missed our check against measurements: r²SCAN+rVV10 put 18 of 19, mostly of small molecules on silicon and metals, lower against the gas than experiments do, and was off by 0.38 eV on average (76% of their mean size, or 3.7 decades in a rate at 250 °C), and rev-vdW-DF2 by 0.30 eV (59%). A second check judged r²SCAN+rVV10's mean errors by pass marks that we fixed beforehand. Its measurements are mostly of small molecules, and its desorptions mostly of weakly bound ones, near 200 K. The 55 free-energy barriers to desorption from metals were 22% off, mostly too high, which passes, but is no better than guessing one value for all (rev-vdW-DF2 was 30% off, mostly too low, and misses). Without Au and Ag r²SCAN+rVV10's error is 32%, which would miss. The 31 on bare oxides and graphite were 18% off, which passes (rev-vdW-DF2 was 29% off, and misses). The 20 prefactors of desorption were 1.5 decades off, mostly too high, which only just passes, but is no better than guessing one value for all. The 16 free-energy barriers to a first reaction on metals were 26% off, mostly too low, which misses (rev-vdW-DF2 was 26% off, mostly too low, and misses). The 14 free-energy barriers to a layer's decomposition on metals were 51% off, mostly too high, which misses, and is no better than guessing one value for all (rev-vdW-DF2 was 50% off, and misses). The worst was four times too high, in a perfect layer that left its fragments no free site, and 3 more layers gave no value. The 10 chances that a precursor reacts at a collision were 4.2 decades off, too high in 8, which misses, and is no better than guessing one value for all (rev-vdW-DF2 was 4.0 decades off, too high in 8, and misses). About half of those references are our estimates from the dose that saturates a face, whereas the calculation is for its best site. The 12 chances that H₂ or CH₄ reacts at a collision with a metal were 1.6 decades off, too high in 12, which passes (rev-vdW-DF2 was 1.0 decades off, too high in 10, and passes). The 43 full layers' densities were 27% off, which misses. On metals the outcome was right for 42 of 43 molecules that react on heating, and 18 of 27 that leave whole, which misses. Another 5 of its slowest cases hadn't ended. No rate was checked for a precursor of Mo, Ru or Hf, on a native oxide, or for any precursor on a layer. The SiO₂ slab isn't in its lowest form. The values here count from the slab as it was prepared, unless they say otherwise.", "definitions": "Energies are electronic ones, in eV, with no zero-point term. A binding energy, a top and a reaction energy count from the surface and the molecule apart, and are negative where they lie lower. A reaction's top is its highest saddle, or what stands in for one, and its products may lie higher still. Its barrier is that top above the whole molecule's bound state, as it's given. No barrier was searched between that state and the gas or a path's start, so the desorption barrier is taken as the binding's size. A reaction's values are those of the site where its path was followed, and its product may lie lower at another. A table of the fastest reaction's rates takes each method's own fastest at each temperature. A star marks what is bound to the surface, and ·H a molecule or ligand that has taken up a hydrogen.", "rates": {"about": "Rates are by transition-state theory, from each named method's energies on r²SCAN+rVV10's structures, with a value for each temperature. The spread is the range of the methods' logarithms. rev-vdW-DF2 and optB88-vdW are close kin, so their agreement shows little. Gases are ideal, with their translation, rigid rotation, symmetry number and spin. Calculated vibrations are r²SCAN+rVV10's harmonic ones, of the whole molecule and of the surface's light atoms that it engages. A small imaginary one counts as real, and any under 50 cm⁻¹ is raised to that. Estimated vibrations come from a rule of ours, which turns a gas's rigid motions into soft vibrations and is fitted to calculated ones, so their prefactors are only typical ones. On 919 calculated states, most of them outside that fit, it misses the free energy's thermal part by 12% on average (about 13-fold in a rate at 280 °C), and by far more with bulky ligands, so it's shifted to match a like calculated state where there is one. Where H₂ meets a precursor's fragment, the estimate for a top or an added product is instead the median of the like calculated ones, which misses those by 7% on average. Every site is taken to cover 0.2 nm², to match the calculated one, to ignore its neighbours and to trap each molecule that strikes it while it's empty. Desorption follows from that by detailed balance. “At once” marks a constant over kT/h, about 10¹³ s⁻¹, where this theory fails and no spread is given. A reaction's rate is how fast an unreacted site is converted for good, if that were its only reaction. A product can fall back until its by-product leaves, or until a further step uses it up, which is assumed to take a second. Only the time that a site spends unreacted is counted, so a rate can exceed that step's. An H atom that splits off an arriving molecule on a metal is assumed not to return. The rate includes the wait for a molecule, so it can't exceed the collisions, and methods that all reach that limit may still differ on the barrier. Tunnelling, other conformers and a weakly bound molecule's free gliding are left out, so the spread isn't the whole error. These are single steps on an ideal face, and not rates of growth.", "celsius": [150, 250, 350], "pressures_Pa": {"precursor": 10, "co-reactant": 100}}, "surfaces": {"TiN(100)": {"is": "bare TiN(100)", "work_function_eV": {"r²SCAN+rVV10": 2.79}}, "SiO₂": {"is": "amorphous SiO₂ with 4.1 OH per nm²", "note": "This is one patch of 1.5 nm² of one glass, whose sites differ from each other and from other patches'. It has strained small rings, and hollows about 5 Å deep.", "slab's_band_edges_from_the_vacuum_eV": {"r²SCAN+rVV10": {"highest_filled": -8.15, "lowest_empty": -1.93}, "HSE06-D3(BJ)": {"highest_filled": -9.09, "lowest_empty": -1.75}}}}, "precursor_on_the_clean_surfaces": {"TiN(100)": {"cell": "1.16 nm², 104 atoms before the gas, 3×3 k-points and 510 eV", "whole_molecule": {"shortest_distances_Å": {"its H to the face's Ti": 2.2}, "bader_charge_of_the_bound_molecule_e": -0.08, "binding_energy_eV": {"r²SCAN+rVV10": -1.18, "rev-vdW-DF2": -0.95, "optB88-vdW": -1.2, "spread": "0.25 eV (21%)"}, "vibrations": "calculated", "desorption": {"log10_prefactor_per_second_at_250_C": 17.9, "log10_rate_constant_per_second": {"r²SCAN+rVV10": [4.9, 7.4, 9.0], "rev-vdW-DF2": [7.6, 9.6, 10.9], "optB88-vdW": [4.7, 7.3, 8.9], "spread": [2.9, 2.3, 2.0]}}}, "fastest_reaction_by_r²SCAN+rVV10_at_250_C": {"equation": "Ru(EtCp)(dmpd) → Ru(EtCp)* + dmpd*", "doubts": ["Some of these results are doubtful; see the notes after them."], "sort": "scission of its Ru–dmpd bond", "lengths_at_its_top_Å": {"Ru–C, parting": 4.51}, "bader_charge_of_the_gas's_atoms_at_its_end_e": -1.0, "barrier_eV": {"r²SCAN+rVV10": 1.27, "rev-vdW-DF2": 1.33, "optB88-vdW": 1.18, "spread": "0.15 eV (12%)"}, "top_eV": {"r²SCAN+rVV10": 0.08, "rev-vdW-DF2": 0.37, "optB88-vdW": -0.01, "spread": "0.38 eV"}, "reaction_energy_eV": {"r²SCAN+rVV10": -1.68, "rev-vdW-DF2": -1.23, "optB88-vdW": -1.62, "spread": "0.45 eV (27%)"}, "vibrations": "calculated", "log10_prefactor_per_second_at_250_C": 12.5, "notes_on_the_results": {"doubts": ["One of its bonds parts where no saddle was located, so its saddle is that of another stage.", "On its path the molecule comes near its periodic image, so the values include that contact.", "Its reaction energy is that of a lower form of the product, to which no way was calculated."]}}, "log10_rate_of_the_fastest_reaction_per_site_per_second": {"r²SCAN+rVV10": [-2.9, -2.6, -2.4], "rev-vdW-DF2": [-6.2, -5.3, -4.9], "optB88-vdW": [-1.7, -1.6, -1.8], "spread": [4.5, 3.7, 3.1]}, "other_reactions": [{"equation": "Ru(EtCp)(dmpd) → C₁₄H₁₉Ru* + H*, by C–H scission, with the H going to the face's N", "r²SCAN+rVV10": {"top_eV": -0.08, "reaction_energy_eV": -0.44}, "notes_on_the_results": {"doubts": ["At 250 °C its product mostly falls back."]}}, {"equation": "Ru(EtCp)(dmpd) → Ru(dmpd)* + EtCp*", "doubts": ["Some of these results are doubtful; see the notes after them."], "r²SCAN+rVV10": {"top_eV": 0.27, "reaction_energy_eV": -2.13}, "notes_on_the_results": {"doubts": ["Another proposed path, which might be lower, came to nothing in DFT.", "On its path the molecule comes near its periodic image, so the values include that contact.", "Its reaction energy is that of a lower form of the product, to which no way was calculated."]}}, {"equation": "Ru(EtCp)(dmpd) → C₁₄H₁₉Ru* + H*, by C–H scission, on the face's metal atoms", "r²SCAN+rVV10": {"top_eV": 0.48, "reaction_energy_eV": -0.71}}]}}, "co_reactant_on_the_clean_surface": {"TiN(100)": {"cell": "1.16 nm², 104 atoms before the gas, 3×3 k-points and 510 eV", "whole_molecule": {"shortest_distances_Å": {"its H to the face's Ti": 2.24}, "bader_charge_of_the_bound_molecule_e": -0.02, "binding_energy_eV": {"r²SCAN+rVV10": -0.18, "rev-vdW-DF2": -0.12, "optB88-vdW": -0.13, "spread": "0.06 eV (33%)"}, "vibrations": "calculated", "desorption": {"log10_rate_constant_per_second": {"r²SCAN+rVV10": ["at once", "at once", "at once"], "rev-vdW-DF2": ["at once", "at once", "at once"], "optB88-vdW": ["at once", "at once", "at once"]}}}, "fastest_reaction_by_r²SCAN+rVV10_at_250_C": {"equation": "H₂ → H* + H*, on the face's metal atoms", "doubts": ["Some of these results are doubtful; see the notes after them."], "sort": "scission of its H–H bond on the face's metal atoms", "lengths_at_its_top_Å": {"H–H, parting": 1.4}, "bader_charge_of_the_gas's_atoms_at_its_end_e": -1.01, "barrier_eV": {"r²SCAN+rVV10": 1.18, "rev-vdW-DF2": 1.27, "optB88-vdW": 1.26, "spread": "0.09 eV (8%)"}, "top_eV": {"r²SCAN+rVV10": 1.01, "rev-vdW-DF2": 1.16, "optB88-vdW": 1.13, "spread": "0.15 eV (15%)"}, "reaction_energy_eV": {"r²SCAN+rVV10": 0.34, "rev-vdW-DF2": 0.64, "optB88-vdW": 0.52, "spread": "0.30 eV (88%)"}, "vibrations": "calculated", "log10_prefactor_per_second_at_250_C": 12.2, "notes_on_the_results": {"doubts": ["By r²SCAN+rVV10 at 250 °C its H could return within a second, so its rate holds only if that H is carried off."]}}, "log10_rate_of_the_fastest_reaction_per_site_per_second": {"r²SCAN+rVV10": [-7.3, -5.1, -3.6], "rev-vdW-DF2": [-9.1, -6.6, -4.8], "optB88-vdW": [-8.8, -6.3, -4.6], "spread": [1.8, 1.5, 1.2]}, "other_reactions": [{"equation": "H₂ → H* + H*, with one H going to the face's N", "r²SCAN+rVV10": {"top_eV": 0.68, "reaction_energy_eV": 0.59}, "notes_on_the_results": {"doubts": ["At 250 °C its product mostly falls back."]}}]}}, "co_reactant_on_what_the_precursor_leaves_at_250_C": {"SiO₂": {"the_fragment": "It's the product of O–H* + Ru(EtCp)(dmpd) → O–Ru(EtCp)* + Hdmpd. The fragment is taken as given. By r²SCAN+rVV10 at 250 °C and 10 Pa it forms at 10^-3.0 s⁻¹ for each site. That first reaction has doubts of its own. An atom that is called the face's may be the fragment's.", "whole_molecule": {"shortest_distances_Å": {"its H to the face's Ru": 1.74}, "its_most_stretched_bond": "H–H, by 15%", "bader_charge_of_the_bound_molecule_e": -0.03, "binding_energy_eV": {"r²SCAN+rVV10": -0.43, "rev-vdW-DF2": -0.35, "optB88-vdW": -0.35, "HSE06-D3(BJ)": -0.4, "ωB97M-V": -0.42, "spread": "0.08 eV (19%)"}, "vibrations": "calculated", "desorption": {"log10_prefactor_per_second_at_250_C": 15.3, "log10_rate_constant_per_second": {"r²SCAN+rVV10": [11.4, 12.1, 12.6], "rev-vdW-DF2": [12.3, 12.9, "at once"], "optB88-vdW": [12.3, 12.9, "at once"], "HSE06-D3(BJ)": [11.7, 12.4, 12.8], "ωB97M-V": [11.4, 12.2, 12.7], "spread": [0.9, 0.8, null]}}}, "fastest_reaction_by_r²SCAN+rVV10_at_250_C": {"equation": "Ru(EtCp)* + H₂ → RuH* + EtCpH", "doubts": ["Some of these results are doubtful; see the notes after them."], "sort": "transfer of its hydrogen to the fragment's EtCp", "lengths_at_its_top_Å": {"H–H, parting": 2.65, "H–C, forming": 2.07, "Ru–H, forming": 1.59}, "barrier_eV": {"r²SCAN+rVV10": 1.5, "rev-vdW-DF2": 1.35, "optB88-vdW": 1.42, "HSE06-D3(BJ)": 1.62, "ωB97M-V": 1.79, "spread": "0.44 eV (29%)"}, "top_eV": {"r²SCAN+rVV10": 1.08, "rev-vdW-DF2": 1.01, "optB88-vdW": 1.07, "HSE06-D3(BJ)": 1.22, "ωB97M-V": 1.37, "spread": "0.36 eV (33%)"}, "reaction_energy_with_the_by_product_in_the_gas_eV": {"r²SCAN+rVV10": 3.79, "rev-vdW-DF2": 3.8, "optB88-vdW": 3.93, "HSE06-D3(BJ)": 3.65, "ωB97M-V": 3.51, "spread": "0.42 eV (11%)"}, "the_same_with_the_product_settled_to_a_lower_form_which_the_rates_do_not_use_eV": {"r²SCAN+rVV10": 2.72, "rev-vdW-DF2": 3.04, "optB88-vdW": 3.13, "HSE06-D3(BJ)": 2.62, "ωB97M-V": 2.64, "spread": "0.51 eV (19%)"}, "desorption_barrier_of_the_by_product_eV": {"r²SCAN+rVV10": 3.89, "rev-vdW-DF2": 3.82, "optB88-vdW": 3.94, "HSE06-D3(BJ)": 3.64, "ωB97M-V": 3.35, "spread": "0.59 eV (15%)"}, "vibrations": "calculated and estimated", "log10_prefactor_per_second_at_250_C": 12.9, "notes_on_the_results": {"doubts": ["By r²SCAN+rVV10 at 250 °C its product mostly falls back, so its rate rests on the assumed further step, and would be higher if that is quicker.", "Its saddle is very loose, or another motion's."]}}, "log10_rate_of_the_fastest_reaction_per_site_per_second": {"r²SCAN+rVV10": [-10.3, -10.3, -10.3], "rev-vdW-DF2": [-11.1, -11.0, -11.0], "optB88-vdW": [-11.2, -11.1, -11.1], "HSE06-D3(BJ)": [-11.8, -11.3, -11.2], "ωB97M-V": [-13.6, -12.8, -12.5], "spread": [3.3, 2.5, 2.2]}, "other_reactions": [{"equation": "Ru(EtCp)* + H₂ → RuH(EtCp)* + H*, with that H on an atom that held the fragment", "doubts": ["Some of these results are doubtful; see the notes after them."], "r²SCAN+rVV10": {"top_eV": 0.44, "reaction_energy_eV": 0.41}, "notes_on_the_results": {"doubts": ["At 250 °C its product mostly falls back.", "Its product is only a shoulder just past the saddle, and no settled form of it was found."]}}]}}, "comparison": {"about": "These are calculated steps on ideal slabs, and no forecast of whether or where a film grows, even where the methods agree. A rule that we built on such steps called 22 of 50 published cases of selective deposition rightly (44%), where always saying “no selectivity” gets 25. What follows comes from the same states as the rates above. The precursor's uptake is how often an empty site gains it for at least a second. Where the bound molecule stays that long, every collision is assumed to count, less any that a calculated saddle before that state turns back. Otherwise it's the collisions times the chance of its likeliest reaction that leaves its central atom there. It has a range where a product can fall back or carry that atom off, or where the whole molecule, if it ignored its neighbours, would fill most sites but leaves within a second, as the further step that uses that state up takes a second or no time. Where r²SCAN+rVV10 has a by-product leave within that second, its calculated exit is the further step, and gives no range.", "log10_of_the_precursor's_uptake_on_TiN(100)_over_that_on_SiO₂": {"r²SCAN+rVV10": ["-6.9 to 3.4", "0.4 to 2.6", "-0.7 to 1.1"], "rev-vdW-DF2": ["-10.3 to 2.4", "-1.4 to 1.2", "-2.4 to 0.0"], "optB88-vdW": ["-5.8 to -1.6", -1.4, -2.4], "spread": [5.0, 4.0, 3.5]}, "at_250_C": "By r²SCAN+rVV10, on TiN(100) the precursor is taken up by reacting (Ru(EtCp)(dmpd) → Ru(EtCp)* + dmpd*), at about 10^-3 s⁻¹, or at about 10^0 s⁻¹ if the product of another path (Ru(EtCp)(dmpd) → C₁₄H₁₉Ru* + H*, by C–H scission, with the H going to the face's N), which can fall back, is used up at once. On TiN(100) part of that reaction's way has no calculated top, so the rate may be too high. On SiO₂ the precursor is taken up by reacting (O–H* + Ru(EtCp)(dmpd) → O–Ru(EtCp)* + Hdmpd), at very roughly 10^-3 s⁻¹. On SiO₂ the top is approximate, so the rate is rough. Its calculated uptake is left undecided between the two by r²SCAN+rVV10 and rev-vdW-DF2, but at least tenfold faster on SiO₂ by optB88-vdW."}, "run_times": {"about": "Measured hours of all the calculations that this pair draws on, most of which other records share. A card is a GPU.", "programs": ["dft", "dft", "PET-MAD-S 1.6.0", "dft-python", "simple-dftd3 1.7"], "r²SCAN+rVV10": {"core_hours": 1328.13, "card_hours": 1.24}, "rev-vdW-DF2": {"core_hours": 74.55}, "optB88-vdW": {"core_hours": 74.59}, "HSE06-D3(BJ)": {"core_hours": 38.29, "card_hours": 0.1}, "ωB97M-V": {"core_hours": 86.62, "card_hours": 0.32}, "searches, and other runs": {"core_hours": 403.14, "card_hours": 0.2}}}